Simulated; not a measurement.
{"material": "amorphous Zr₀.₈Mg₀.₂O₁.₈ on monolayer MoS₂", "family": "amorphous insulators on monolayer channels", "design": {"channel": "MoS2", "host": "Zr", "guest": "Mg", "share": 0.2, "nitrogen": 0}, "what": "one periodic stack of amorphous Zr₀.₈Mg₀.₂O₁.₈ and monolayer MoS₂, with two interfaces", "formula": "Mg8Mo12Zr32H8O76S24", "method": "A stack is periodic, with one perfect trigonal prismatic sheet of 12 formula units between the two faces of a film of the insulator. The film was melted and quenched alone by the learned potential PET-MAD, with every mass set to 25 u, and four hydrogens on each face, which extra anions balance (two H₂O in an oxide). Restraints kept it within 21 Å, the anions apart, and each hydrogen on an anion near its face. That potential, with D3's dispersion, laid the sheet on the film and set the stack's height. Then r²SCAN+rVV10 relaxed its atoms for up to about eight steps at Γ, and r²SCAN at one other k-point lined up the sheet and the film's middle by the potentials at their atoms. The insulator's edges are medians over 6 cells of the glass alone, which PET-MAD quenched and r²SCAN relaxed. They are from PBE0 with 1/ε∞ of exact exchange, in one snapshot of PET-MAD's zero-point and 300 K vibrations. The sheet is cut from the 2H crystal, as r²SCAN+rVV10 relaxes that. Its edges are the free sheet's in HSE06, each moved as spin–orbit coupling moves r²SCAN's. The code is our DFT code, but for the crystal, the spin–orbit shifts and the glass's ε∞, which are VASP's.", "check_against_measurements": {"summary": "This method failed its check, against 20 barriers for holes by photoemission on MoS₂ and WS₂ of one or more layers. A change of insulator was 1.31 eV off (root mean square), where 0.5 was allowed and predicting no change gives 1.28. The values were 1.0 eV off, and the worst, one each of TiO₂ and ZnO, 2.5 eV. Three changes of channel on silica were 0.95 eV off, against 0.57. Six conduction edges by internal photoemission were from 0.4 eV too low to 1.4 eV too high. These figures are from before hydrogen was tethered to the anions in the melt. The channel's gap, which the barrier for electrons subtracts, is unchecked, as are the density, the permittivity and the bonds.", "properties": {}}, "caveats": ["The barriers rest on the dipoles of the film's faces, which the potential and the assumed amount of hydrogen set, and the standard errors leave that out. The potential feels no long-range field, and nothing keeps a film unpolarised. So a stack's barriers are for the film's middle, between faces whose own can differ by 2 eV. An insulator that is grown on a sheet may meet it quite differently, and its screening of the sheet's gap isn't included.", "A stack has a gap if r²SCAN gives it over 0.3 eV at its one k-point. The others are averaged in, and the mean is unsound if they are the majority.", "By our own rule, a cell is partly crystallised if its cations' strongest Bragg peak is over half a perfect crystal's. Glassy ones have 0.15 to 0.4 of it, and some lie between.", "The hybrid's gaps of these glasses can miss those of real films by about 2 eV either way. Silica's is 9.9 eV against a measured 8.9 (Afanas'ev and Stesmans, 2000).", "The quick quench leaves defects in some films, such as molecules of water, or silicon with under four anions."], "against_photoemission": "This very pair wasn't compared. In the check's ZrO₂ on monolayer MoS₂, the barrier for holes is 1.51 eV below one group's measured value. In the check's ZrO₂ on multilayer MoS₂, the barrier for holes is 0.23 eV above one group's measured value. Those two groups' measurements conflict by about 1.7 eV, once the calculated change with thickness is allowed for. This design may miss by another amount.", "this_stack": {"electron_barrier_ev": 2.183, "hole_barrier_ev": 1.604, "r2scan_gap_at_one_k_point_ev": 2.104}, "mean_of_all_stacks": {"electron_barrier_ev": 2.257, "hole_barrier_ev": 1.531, "percent_with_a_gap": 100.0}, "partly_crystallised": false, "strongest_bragg_peak_of_the_cations": 0.222, "closest_pair_across_without_hydrogen": {"atoms": "S–O", "angstrom": 2.84}, "hydrogens_on_no_anion": 0, "oxygens_with_two_or_more_hydrogens": 0, "quench_ps": 14.4, "structure_from_learned_potential": {"lattice_angstrom": [[11.0, 0.0, 0.0], [-5.5, 9.526, 0.0], [0.0, 0.0, 23.555]], "sites_fractional": [["Mo", 0.1575, 0.6559, 0.0609], ["S", 0.8238, 0.3221, 0.9944], ["S", 0.8243, 0.3226, 0.1264], ["Mo", 0.324, 0.9892, 0.0615], ["S", 0.9915, 0.6564, 0.9947], ["S", 0.9907, 0.6559, 0.1268], ["Mo", 0.1571, 0.1556, 0.0617], ["S", 0.8244, 0.8228, 0.9949], ["S", 0.8251, 0.8245, 0.1257], ["Mo", 0.3235, 0.4889, 0.0613], ["S", 0.9912, 0.1567, 0.9955], ["S", 0.9899, 0.1566, 0.127], ["Mo", 0.4901, 0.8222, 0.061], ["S", 0.1578, 0.4894, 0.9949], ["S", 0.1566, 0.4894, 0.1272], ["Mo", 0.491, 0.3227, 0.0616], ["S", 0.1568, 0.9893, 0.9957], ["S", 0.1571, 0.9889, 0.1275], ["Mo", 0.6568, 0.6553, 0.0608], ["S", 0.3235, 0.3215, 0.9958], ["S", 0.3242, 0.3231, 0.1277], ["Mo", 0.8235, 0.9901, 0.0607], ["S", 0.4899, 0.6556, 0.995], ["S", 0.4908, 0.6562, 0.1271], ["Mo", 0.6584, 0.156, 0.0613], ["S", 0.3243, 0.8231, 0.9951], ["S", 0.3236, 0.8219, 0.1272], ["Mo", 0.8241, 0.4889, 0.0605], ["S", 0.4927, 0.1569, 0.9965], ["S", 0.4916, 0.1565, 0.1276], ["Mo", 0.9916, 0.8226, 0.061], ["S", 0.6564, 0.4887, 0.9947], ["S", 0.658, 0.4893, 0.1269], ["Mo", 0.9906, 0.3231, 0.0608], ["S", 0.6565, 0.9891, 0.995], ["S", 0.6563, 0.9884, 0.1271], ["O", 0.7605, 0.9904, 0.6311], ["Zr", 0.9203, 0.7224, 0.5471], ["O", 0.493, 0.6964, 0.6577], ["O", 0.479, 0.6458, 0.504], ["O", 0.16, 0.2095, 0.268], ["Zr", 0.2395, 0.2428, 0.5683], ["Zr", 0.9931, 0.4405, 0.3086], ["Mg", 0.3068, 0.3147, 0.3233], ["O", 0.3487, 0.7892, 0.5183], ["Zr", 0.0046, 0.3602, 0.7492], ["O", 0.1896, 0.5537, 0.2839], ["Zr", 0.7053, 0.2688, 0.8063], ["O", 0.9667, 0.2681, 0.3438], ["O", 0.1384, 0.4445, 0.4911], ["O", 0.8143, 0.9428, 0.7374], ["Zr", 0.627, 0.6384, 0.6298], ["O", 0.287, 0.4336, 0.5926], ["O", 0.2977, 0.2122, 0.785], ["Zr", 0.3394, 0.5947, 0.7292], ["O", 0.7575, 0.5636, 0.3514], ["O", 0.9081, 0.2483, 0.6732], ["O", 0.8436, 0.2206, 0.5543], ["O", 0.2418, 0.4094, 0.3811], ["Zr", 0.0624, 0.2818, 0.4263], ["O", 0.8578, 0.2164, 0.8136], ["O", 0.9773, 0.922, 0.8185], ["O", 0.2588, 0.8317, 0.6764], ["O", 0.8507, 0.4082, 0.7526], ["O", 0.9481, 0.6627, 0.7098], ["O", 0.6898, 0.994, 0.3982], ["O", 0.8365, 0.8236, 0.4921], ["O", 0.9031, 0.3277, 0.4473], ["Zr", 0.5785, 0.4734, 0.8235], ["Zr", 0.4028, 0.9466, 0.7432], ["O", 0.6552, 0.9467, 0.5142], ["O", 0.2318, 0.9112, 0.7873], ["O", 0.6866, 0.5737, 0.552], ["Zr", 0.7071, 0.1528, 0.6313], ["Zr", 0.1731, 0.0406, 0.4245], ["Mg", 0.9268, 0.078, 0.8091], ["O", 0.0439, 0.0969, 0.3822], ["Zr", 0.1902, 0.039, 0.8288], ["O", 0.731, 0.3486, 0.505], ["O", 0.8882, 0.5442, 0.5915], ["O", 0.1474, 0.5328, 0.693], ["O", 0.0805, 0.8107, 0.6018], ["O", 0.7101, 0.6489, 0.7049], ["Zr", 0.9504, 0.4315, 0.5294], ["O", 0.1924, 0.2161, 0.4765], ["O", 0.2807, 0.0713, 0.5767], ["O", 0.6008, 0.4593, 0.4417], ["O", 0.7473, 0.678, 0.821], ["O", 0.2263, 0.1998, 0.6586], ["O", 0.5198, 0.0747, 0.8141], ["O", 0.3351, 0.0751, 0.8888], ["Zr", 0.7184, 0.1476, 0.4755], ["O", 0.9934, 0.5581, 0.3723], ["Mg", 0.6374, 0.6293, 0.4785], ["Zr", 0.4045, 0.2963, 0.7097], ["O", 0.0533, 0.2027, 0.7478], ["O", 0.8113, 0.8998, 0.3241], ["O", 0.1433, 0.8766, 0.4889], ["O", 0.3324, 0.7141, 0.4018], ["Zr", 0.8341, 0.974, 0.551], ["Zr", 0.0742, 0.6502, 0.6514], ["O", 0.4262, 0.4768, 0.7513], ["O", 0.9906, 0.8405, 0.4011], ["Zr", 0.9663, 0.0939, 0.6757], ["O", 0.9396, 0.5995, 0.478], ["Zr", 0.6517, 0.9672, 0.3123], ["Zr", 0.7671, 0.4511, 0.4171], ["Zr", 0.3442, 0.6002, 0.3368], ["O", 0.3698, 0.1204, 0.4641], ["Zr", 0.4591, 0.0949, 0.3799], ["Mg", 0.4085, 0.3165, 0.4532], ["O", 0.121, 0.5711, 0.5794], ["O", 0.4368, 0.3276, 0.5367], ["O", 0.558, 0.1201, 0.5628], ["O", 0.6757, 0.3796, 0.8626], ["Zr", 0.5057, 0.8128, 0.4536], ["Zr", 0.3645, 0.9838, 0.5221], ["O", 0.8087, 0.0872, 0.2542], ["O", 0.3483, 0.2013, 0.3721], ["O", 0.5914, 0.3541, 0.7559], ["O", 0.462, 0.5065, 0.3149], ["Zr", 0.8874, 0.7976, 0.7471], ["O", 0.4488, 0.7886, 0.7569], ["Zr", 0.667, 0.6613, 0.3184], ["O", 0.8206, 0.8046, 0.5995], ["O", 0.4274, 0.4372, 0.8701], ["Zr", 0.8399, 0.9185, 0.4117], ["O", 0.5271, 0.7657, 0.3017], ["Zr", 0.2077, 0.9874, 0.6525], ["O", 0.8976, 0.0896, 0.4693], ["Zr", 0.6169, 0.3637, 0.5702], ["O", 0.6589, 0.2436, 0.4005], ["O", 0.4997, 0.002, 0.4517], ["O", 0.6965, 0.3246, 0.6436], ["O", 0.7269, 0.6606, 0.2408], ["O", 0.5331, 0.4274, 0.6434], ["O", 0.5961, 0.0406, 0.7002], ["O", 0.0349, 0.949, 0.6957], ["Mg", 0.2564, 0.353, 0.8243], ["Zr", 0.0987, 0.7417, 0.4172], ["Mg", 0.9743, 0.107, 0.3017], ["O", 0.1942, 0.4766, 0.7919], ["O", 0.024, 0.1034, 0.5868], ["O", 0.3899, 0.1044, 0.6971], ["Mg", 0.7544, 0.4777, 0.7017], ["O", 0.637, 0.737, 0.4095], ["Zr", 0.2899, 0.5775, 0.5425], ["O", 0.2526, 0.9219, 0.3827], ["O", 0.5182, 0.0371, 0.3108], ["O", 0.1033, 0.1812, 0.8633], ["Mg", 0.6286, 0.88, 0.7019], ["O", 0.8442, 0.3955, 0.2529], ["H", 0.7548, 0.7233, 0.2089], ["H", 0.7921, 0.439, 0.24], ["H", 0.1774, 0.2214, 0.228], ["H", 0.8069, 0.1634, 0.2347], ["H", 0.3805, 0.1631, 0.9089], ["H", 0.7967, 0.7339, 0.8536], ["H", 0.4579, 0.0708, 0.846], ["H", 0.0834, 0.1848, 0.9029]]}, "structure_after_r2scan": {"lattice_angstrom": [[11.0, 0.0, 0.0], [-5.5, 9.526, 0.0], [0.0, 0.0, 23.555]], "sites_fractional": [["Mo", 0.1419, 0.6173, 0.0596], ["S", 0.8085, 0.2839, 0.9932], ["S", 0.8091, 0.2839, 0.1258], ["Mo", 0.309, 0.9507, 0.0597], ["S", 0.975, 0.6164, 0.993], ["S", 0.9751, 0.6174, 0.1259], ["Mo", 0.142, 0.1166, 0.0597], ["S", 0.8082, 0.7834, 0.9926], ["S", 0.8094, 0.7857, 0.1237], ["Mo", 0.3088, 0.451, 0.06], ["S", 0.9759, 0.1181, 0.9935], ["S", 0.975, 0.117, 0.1257], ["Mo", 0.4751, 0.7835, 0.0596], ["S", 0.1426, 0.4511, 0.9933], ["S", 0.1418, 0.451, 0.1262], ["Mo", 0.476, 0.284, 0.0602], ["S", 0.1419, 0.9499, 0.9933], ["S", 0.1418, 0.9499, 0.126], ["Mo", 0.641, 0.6165, 0.0594], ["S", 0.3089, 0.2843, 0.9942], ["S", 0.3084, 0.2837, 0.1263], ["Mo", 0.8082, 0.9512, 0.0588], ["S", 0.4745, 0.6169, 0.9932], ["S", 0.4756, 0.6174, 0.1263], ["Mo", 0.6428, 0.117, 0.0601], ["S", 0.3086, 0.7841, 0.9933], ["S", 0.3086, 0.7838, 0.126], ["Mo", 0.8082, 0.4504, 0.0596], ["S", 0.4778, 0.1175, 0.9945], ["S", 0.4758, 0.1169, 0.1265], ["Mo", 0.9759, 0.7837, 0.0591], ["S", 0.6412, 0.4499, 0.9934], ["S", 0.6423, 0.4512, 0.1263], ["Mo", 0.9758, 0.2847, 0.0596], ["S", 0.6411, 0.9505, 0.993], ["S", 0.642, 0.9494, 0.126], ["O", 0.7618, 0.0011, 0.631], ["Zr", 0.924, 0.7335, 0.548], ["O", 0.4976, 0.7081, 0.6585], ["O", 0.485, 0.658, 0.5052], ["O", 0.164, 0.2152, 0.2686], ["Zr", 0.2429, 0.2548, 0.5689], ["Zr", 0.9976, 0.4524, 0.3086], ["Mg", 0.3099, 0.3244, 0.3236], ["O", 0.3541, 0.8013, 0.5187], ["Zr", 0.0095, 0.3702, 0.7489], ["O", 0.1943, 0.5606, 0.2844], ["Zr", 0.7094, 0.2798, 0.8048], ["O", 0.9732, 0.2813, 0.3442], ["O", 0.1427, 0.4526, 0.4928], ["O", 0.8169, 0.9515, 0.7368], ["Zr", 0.6306, 0.6492, 0.63], ["O", 0.2936, 0.4469, 0.5938], ["O", 0.2999, 0.2242, 0.7847], ["Zr", 0.3434, 0.6058, 0.7295], ["O", 0.7606, 0.5701, 0.3522], ["O", 0.9117, 0.2583, 0.673], ["O", 0.848, 0.2323, 0.5554], ["O", 0.2471, 0.4199, 0.382], ["Zr", 0.0666, 0.2929, 0.4272], ["O", 0.8608, 0.2268, 0.8126], ["O", 0.9815, 0.9338, 0.8187], ["O", 0.2642, 0.8451, 0.677], ["O", 0.856, 0.4191, 0.7513], ["O", 0.955, 0.6748, 0.7109], ["O", 0.6936, 0.0032, 0.3986], ["O", 0.841, 0.8357, 0.4928], ["O", 0.9081, 0.3409, 0.4477], ["Zr", 0.5843, 0.4863, 0.823], ["Zr", 0.4057, 0.9586, 0.7444], ["O", 0.6591, 0.9583, 0.5146], ["O", 0.2368, 0.9225, 0.79], ["O", 0.6927, 0.585, 0.5525], ["Zr", 0.7105, 0.1645, 0.6317], ["Zr", 0.1778, 0.0524, 0.425], ["Mg", 0.9286, 0.0882, 0.8087], ["O", 0.0471, 0.1077, 0.3829], ["Zr", 0.1941, 0.0529, 0.8292], ["O", 0.7361, 0.3595, 0.5058], ["O", 0.8943, 0.5568, 0.5927], ["O", 0.1518, 0.5442, 0.6933], ["O", 0.0851, 0.8236, 0.6022], ["O", 0.7154, 0.6575, 0.7047], ["Zr", 0.9551, 0.4424, 0.5302], ["O", 0.1956, 0.2253, 0.4771], ["O", 0.2851, 0.0839, 0.5765], ["O", 0.6069, 0.47, 0.4433], ["O", 0.7528, 0.6904, 0.8211], ["O", 0.2315, 0.2112, 0.6585], ["O", 0.523, 0.0849, 0.8161], ["O", 0.3358, 0.1088, 0.8927], ["Zr", 0.7225, 0.1589, 0.4759], ["O", 0.9976, 0.5691, 0.3725], ["Mg", 0.6424, 0.6405, 0.4793], ["Zr", 0.4088, 0.3084, 0.7098], ["O", 0.0556, 0.2114, 0.7473], ["O", 0.8159, 0.9096, 0.3248], ["O", 0.1486, 0.889, 0.489], ["O", 0.3386, 0.7237, 0.4024], ["Zr", 0.8376, 0.9857, 0.5512], ["Zr", 0.0803, 0.6628, 0.6519], ["O", 0.4328, 0.4896, 0.7525], ["O", 0.9941, 0.8517, 0.4018], ["Zr", 0.967, 0.1018, 0.6759], ["O", 0.9447, 0.6111, 0.4787], ["Zr", 0.6552, 0.9758, 0.3127], ["Zr", 0.7728, 0.4606, 0.4186], ["Zr", 0.35, 0.6104, 0.3373], ["O", 0.3759, 0.1324, 0.4642], ["Zr", 0.4625, 0.1051, 0.3803], ["Mg", 0.4133, 0.3285, 0.4533], ["O", 0.1269, 0.5838, 0.58], ["O", 0.44, 0.3394, 0.537], ["O", 0.5616, 0.1314, 0.5635], ["O", 0.6832, 0.3935, 0.8609], ["Zr", 0.5108, 0.824, 0.454], ["Zr", 0.3688, 0.995, 0.5224], ["O", 0.812, 0.0991, 0.2547], ["O", 0.3513, 0.2113, 0.3726], ["O", 0.5957, 0.365, 0.7555], ["O", 0.4676, 0.5156, 0.3158], ["Zr", 0.8922, 0.8076, 0.7473], ["O", 0.4508, 0.7996, 0.7573], ["Zr", 0.672, 0.6698, 0.3197], ["O", 0.8246, 0.8167, 0.6006], ["O", 0.434, 0.443, 0.8715], ["Zr", 0.8449, 0.9304, 0.4125], ["O", 0.5319, 0.7743, 0.3017], ["Zr", 0.2117, 0.0002, 0.6525], ["O", 0.9012, 0.1023, 0.4698], ["Zr", 0.6191, 0.3738, 0.5702], ["O", 0.6634, 0.2542, 0.4009], ["O", 0.5039, 0.0126, 0.4519], ["O", 0.699, 0.3355, 0.6435], ["O", 0.7323, 0.6644, 0.2419], ["O", 0.5355, 0.4378, 0.6432], ["O", 0.6021, 0.0557, 0.7025], ["O", 0.0398, 0.9607, 0.6964], ["Mg", 0.2626, 0.3662, 0.826], ["Zr", 0.1018, 0.7532, 0.4174], ["Mg", 0.9779, 0.1178, 0.3022], ["O", 0.199, 0.4867, 0.792], ["O", 0.0273, 0.1141, 0.5872], ["O", 0.3928, 0.1157, 0.6985], ["Mg", 0.7602, 0.4893, 0.7013], ["O", 0.6421, 0.7469, 0.4098], ["Zr", 0.2953, 0.5899, 0.5434], ["O", 0.2574, 0.9323, 0.3833], ["O", 0.5224, 0.0457, 0.3117], ["O", 0.1048, 0.1944, 0.8627], ["Mg", 0.6311, 0.8922, 0.7025], ["O", 0.8507, 0.4008, 0.2503], ["H", 0.7669, 0.7315, 0.2114], ["H", 0.7971, 0.4449, 0.2397], ["H", 0.183, 0.219, 0.2286], ["H", 0.8101, 0.1788, 0.2382], ["H", 0.3869, 0.208, 0.9018], ["H", 0.804, 0.7491, 0.8529], ["H", 0.4647, 0.083, 0.8482], ["H", 0.0828, 0.1926, 0.9024]]}, "definitions": "The barrier for holes is the channel's valence edge less the insulator's, and that for electrons is the insulator's conduction edge less the channel's. By our own rule, the glass's valence edge passes over one filled level for every 20 anions, which in oxides usually puts it 0.2 to 0.7 eV under the highest, and with nitrogen can put it further. Its conduction edge passes over up to as many empty levels that are spread over fewer than ten atoms.", "run_times": ["r²SCAN and HSE06 on the channel in our DFT code, 2 runs (3 to 12 atoms): 8 to 30 s each on 16 vCPUs (AMD EPYC, Intel Xeon).", "melt, quench and vibrations of the glass with PET-MAD, 6 runs (98 atoms): 1,348 to 2,539 s each on 4 vCPUs (AMD EPYC).", "r²SCAN relaxation of the glass in our DFT code, 6 runs (98 atoms): 128 to 372 s each on 16 vCPUs (AMD EPYC, Intel Xeon).", "levels of the glass in our DFT code, once with HSE06 and twice with dielectric-dependent PBE0, 6 runs (98 atoms): 221 to 658 s each on 16 vCPUs (AMD EPYC, Intel Xeon).", "melt and quench of the film with PET-MAD, 16 runs (124 atoms): 1,217 to 3,455 s each on 4 vCPUs (AMD EPYC, Intel Xeon).", "relaxation of the sheet on the film with PET-MAD and D3, 16 runs (160 atoms): 345 to 771 s each on 4 vCPUs (AMD EPYC, Intel Xeon).", "r²SCAN+rVV10 relaxation of the stack in our DFT code, 16 runs (160 atoms): 58 to 186 s each on 16 vCPUs (AMD EPYC, Intel Xeon)."]}